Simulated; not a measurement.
{"formula": "SnTe2Se6", "space_group": "C2/m", "property": "lattice thermal conductivity", "of": {"temperature_K": 300}, "method": {"name": "the phonons' Boltzmann equation with three-phonon, four-phonon and isotope scattering, and wave-like tunnelling between branches, on forces from r²SCAN+rVV10", "program": "The DFT code, phono3py 4.13 and FourPhonon 1.3, with our own scripts for the force constants", "known_error": "In our test of r²SCAN+rVV10 near 300 K on 14 crystals of layers or chains, and none of molecules, it was typically a factor of 1.4 from the measured value, and mostly too high."}, "notes": ["The crystal is taken as perfectly ordered, and any mixing of its elements on one kind of site, as in a solid solution, would usually lower the conductivity, and greatly if their masses differ widely.", "The conductivity is a mean over directions, for the perfect lattice as it is at 0 K, whether or not that survives to this temperature.", "The force constants were fitted to the forces in 158 randomly displaced supercells, with Born charges found by perturbation theory with r²SCAN.", "Across weak bonds the value is the least sure: in three layered crystals, other random supercells moved it by 11 to 24%, and the ratio of the best direction to the worst by up to 37%.", "The strongest bonds set the cubic forces' share, which says little of a loosely held atom.", "The carriers' medians are weighted by the heat that each mode carries, and that of the free path needn't be the product of the other two. These medians follow whichever modes still carry the heat, so more scattering can raise them.", "The carriers' speed along a direction is only its part that way, and the figures that name no direction are of the mean.", "Branches are counted from the lowest at each wavevector.", "The phonons' mesh has 918 wavevectors, and a listed mode's share of the heat is that of all its equivalent wavevectors together. The modes nearest Γ also stand for the longer waves that the mesh misses, so their shares, and those of the lowest frequencies, depend on the mesh.", "Tunnelling between branches is in the conductivity, and is left out of the shares of the heat and of the medians.", "An element's sites are numbered in the order in which the structure lists them.", "Wavevectors q are in the reciprocal axes of the conventional cell.", "The values leave out spin–orbit coupling."], "caution": "Some of these results are doubtful; see the notes after them.", "values": {"conductivity_W_per_m_K": 2.7, "conductivity_by_axis_W_per_m_K": {"a": 2.1, "b": 3.8, "c": 1.9}, "principal_conductivities_W_per_m_K": [0.94, 3.6, 3.8], "isotopically_pure_conductivity_W_per_m_K": 2.8, "conductivity_in_100_nm_grains_W_per_m_K": 1.9, "conductivity_by_axis_within_one_100_nm_grain_W_per_m_K": {"a": 1.4, "b": 2.8, "c": 1.2}, "frequency_below_which_heat_is_carried_in_100_nm_grains_cm-1": {"50%": 40, "90%": 102}, "percent_of_heat_by_the_lowest_three_branches_in_100_nm_grains": 61, "lattice_thermal_diffusivity_mm2_per_s": 1.9, "isochoric_heat_capacity_MJ_per_m3_K": 1.47, "heat_carriers": {"median_free_path_nm": 34, "median_speed_km_per_s": 1.9, "median_lifetime_ps": 18, "percent_of_heat_capacity_that_carries_half_the_heat": 1.4}, "heat_carriers_along_the_best_direction": {"median_speed_km_per_s": 1.6, "median_lifetime_ps": 12, "percent_of_heat_capacity_that_carries_half_the_heat": 1.2}, "heat_carriers_along_the_worst_direction": {"median_speed_km_per_s": 1.2, "median_lifetime_ps": 37, "percent_of_heat_capacity_that_carries_half_the_heat": 0.19}, "frequency_below_which_heat_is_carried_cm-1": {"50%": 32, "90%": 82}, "percent_of_heat_by_frequency_cm-1": {"0 to 20": 23, "20 to 40": 39, "40 to 60": 20, "60 to 80": 8, "80 to 100": 3, "100 to 120": 2, "120 to 140": 1, "over 140": 4}, "percent_of_heat_by_branch": {"1": 20, "2": 26, "3": 24, "4": 7, "5": 3, "6": 5, "7 to 27": 13}, "modes_that_carry_the_most_heat": [{"branch": 3, "at": "q = (0, 0, 1/9)", "equivalent_wavevectors": 2, "frequency_cm-1": 15, "speed_km_per_s": 3.5, "lifetime_ps": 72, "percent_of_heat": 2.1}, {"branch": 3, "at": "q = (0, 1/17, 1/9)", "equivalent_wavevectors": 4, "frequency_cm-1": 24, "speed_km_per_s": 3.6, "lifetime_ps": 35, "percent_of_heat": 1.9}, {"branch": 3, "at": "q = (1/3, 1/17, −1/9)", "equivalent_wavevectors": 4, "frequency_cm-1": 24, "speed_km_per_s": 3.2, "lifetime_ps": 36, "percent_of_heat": 1.8}, {"branch": 3, "at": "q = (1/3, 0, 0)", "equivalent_wavevectors": 2, "frequency_cm-1": 21, "speed_km_per_s": 3.5, "lifetime_ps": 41, "percent_of_heat": 1.7}, {"branch": 3, "at": "q = (1/3, 1/17, 0)", "equivalent_wavevectors": 4, "frequency_cm-1": 29, "speed_km_per_s": 3.6, "lifetime_ps": 25, "percent_of_heat": 1.6}, {"branch": 2, "at": "q = (0, 1/17, 0)", "equivalent_wavevectors": 2, "frequency_cm-1": 11, "speed_km_per_s": 2.2, "lifetime_ps": 130, "percent_of_heat": 1.5}, {"branch": 1, "at": "q = (0, 0, 1/9)", "equivalent_wavevectors": 2, "frequency_cm-1": 8, "speed_km_per_s": 2.0, "lifetime_ps": 170, "percent_of_heat": 1.5}, {"branch": 2, "at": "q = (1/3, 0, 0)", "equivalent_wavevectors": 2, "frequency_cm-1": 13, "speed_km_per_s": 2.1, "lifetime_ps": 98, "percent_of_heat": 1.4}], "heat_capacity_weighted_anharmonic_linewidth_percent_of_frequency": 5.0, "cubic_forces_at_classical_thermal_displacements_percent_of_harmonic": 17, "four_phonon_percent_of_heat_carrying_phonons_scattering": 8, "tunnelling_percent_of_conductivity": 8}, "structure": {"cell": {"a": 16.757, "b": 3.902, "c": 7.707, "beta": 102.26}, "sites": [["Sn", "2a", 0, 0, 0], ["Te", "4i", 0.3341, 0, 0.6674], ["Se", "4i", 0.1657, 0, 0.0696], ["Se", "4i", 0.1604, 0, 0.5912], ["Se", "4i", 0.504, 0, 0.7532]], "relaxed_in": "r²SCAN+rVV10", "starting_structure": "a calculated one from the Alexandria database"}, "ground_state": {"method": "r²SCAN+rVV10", "program": "dft", "energy_above_hull_meV_per_atom": 14, "magnetic_order": "none"}, "notes_on_the_results": {"notes": ["The direction of the lowest principal value lies 37° from c.", "The conductivity would be 9% higher without four-phonon scattering, and 2% lower in the relaxation-time approximation.", "Our own correction for the longest sound waves, which phono3py's mesh samples poorly, gives 10% of the conductivity.", "The grains' walls are taken to scatter every phonon. The conductivity in grains includes 0.23 W/(m K) of tunnelling, which was calculated again with the walls' scattering added to the modes' widths. The values by axis within one grain include tunnelling.", "Tunnelling isn't calculated again for the mean values without four-phonon scattering and with one isotope of each element, but is held at 0.23 W/(m K).", "By the fitted force constants, the lowest optical mode at Γ is 46 cm⁻¹, with 60% of its kinetic energy on Se (31% on Se2 and 21% on Se1) and 40% on Te; and the lowest mode of the waves that double the cell, at q = (1, 0, 1/2), is 21 cm⁻¹, moving the atoms mostly along b, with 48% of its kinetic energy on Se (18% on Se3 and 16% on Se2), 38% on Te and 15% on Sn. Under 40 cm⁻¹ the fit can be off by tens of cm⁻¹, and can hide a weak instability. A mode can be low because its atoms are heavy, so these shares needn't show which atom is held most loosely.", "At 300 K its phonons are strongly damped. Heat then also shifts their frequencies, which is left out, and can change the value by a third or more.", "A separate calculation of its harmonic spectrum, by frozen waves, found no imaginary mode at its own wavevectors.", "The remaining notes are on the crystal's structure and ground state.", "In r²SCAN+rVV10, a gap as narrow as this crystal's is often half the real one, or less."]}, "run_times": {"this_property": ["Drawing of randomly displaced supercells: 1 s on 4 vCPUs (AMD EPYC).", "r²SCAN+rVV10 single point, 162 runs: from 13 s (27 atoms, 3×3×3 k-mesh) to 70 s (45 atoms, 40 k-points) on 16 vCPUs (AMD EPYC), summing to 77 min.", "r²SCAN DFPT permittivity and Born charges with their ground state (9 atoms, 160 k-points, further k-points of its own for the field's response): 77 s on 16 vCPUs (AMD EPYC).", "phono3py and FourPhonon, phonon Boltzmann transport with three-phonon scattering and randomly sampled four-phonon processes, after a fit of force constants to given forces (9 atoms, 918 three-phonon q-points): 4.5 min on 16 vCPUs (AMD EPYC).", "Together these used 22 vCPU-hours."]}}